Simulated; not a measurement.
{"formula": "Na2HgSiS4", "space_group": "I-4", "property": "band gap", "method": {"name": "HSE06, without phonons or spin–orbit coupling, but for the values that name the coupling", "program": "dft", "known_error": "In our tests on 150 semiconductors to which it gave 1 to 4 eV, HSE06 missed the measured gap by 0.3 eV on average, and was up to about 1 eV too narrow in ionic ones."}, "notes": ["The change that spin–orbit coupling makes to the gap is from HSE06 made self-consistent with it.", "Coordinates of k are in the reciprocal axes of the conventional cell."], "structure": {"cell": {"a": 6.337, "c": 9.466}, "sites": [["Na", "2a", 0, 0, 0], ["Na", "2c", 0, 0.5, 0.25], ["Hg", "2b", 0, 0, 0.5], ["Si", "2d", 0, 0.5, 0.75], ["S", "8g", 0.1954, 0.2881, 0.6345]], "relaxed_in": "r²SCAN+rVV10", "starting_structure": "a calculated one, made by putting other elements into a structure from the Materials Project or the Crystallography Open Database and relaxing it with the learned potential PET-OMat"}, "values": {"band_gap_eV": 3.26, "gap_type": "indirect", "valence_top_at": "zone-boundary point k = (0.5, 0.5, 0)", "conduction_bottom_at": "Γ", "least_direct_gap_eV": 3.52, "least_direct_gap_at": "Γ", "band_gap_with_spin_orbit_eV": 3.25, "least_direct_gap_with_spin_orbit_eV": 3.51}, "ground_state": {"method": "r²SCAN+rVV10", "program": "dft", "energy_above_hull_meV_per_atom": 35, "band_gap_eV": 2.61, "band_gap_with_spin_orbit_eV": 2.6, "magnetic_order": "none"}, "notes_on_the_results": {"notes": ["The remaining notes are on the crystal's structure and ground state.", "The crystal's relaxation began in space group C2 with 8 atoms in the primitive cell, and ended within 0.03 Å of the higher symmetry of space group I-4."]}, "run_times": {"this_property": ["HSE06 single point with band energies, 2 runs (8 atoms): 6 s (3×3×3 k-mesh, bands at 1 k-point) and 9 s (48 k-points, bands at 3 k-points) on 16 vCPUs (AMD EPYC).", "HSE06+SOC single point with band energies (8 atoms, 3×3×3 k-mesh, bands at 1 k-point): 27 s on 16 vCPUs (AMD EPYC).", "Together these used 11 vCPU-minutes."]}}